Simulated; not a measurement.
{"formula": "BeCl2", "space_group": "Ibam", "property": "point defect", "of": {"defect": "S on Cl's site"}, "method": {"name": "DD-RSH-CAM supercell at one k-point, with the atoms held where r²SCAN+rVV10 left them after a search in PBEsol, and corrected for its size", "program": "VASP 6.6.1, with our DFT code for the band gap and the permittivities, and pydefect 0.10.1 for the correction", "known_error": "Four deep acceptors' levels were 0.4 to 1.2 eV deeper than measured."}, "notes": ["Charges from +1 to −1 were calculated, in a supercell of 48 atoms whose images lie 10.4 Å apart. There, at one mean-value k-point, away from Γ, VASP relaxed ten defect structures with PBEsol, and then, with r²SCAN+rVV10, the best at each charge that the defect held. A relaxation stops, often at its first step in the second functional, once it is predicted to gain under 4 meV more in the first or 8 meV in the second, and that gain is counted. One that runs out of steps may have up to 50 meV left. The size correction (after Kumagai and Oba) uses a static permittivity of 3.0 to 4.8 by axis.", "Only the nearest neighbours are listed, so longer bonds may be left out.", "The remaining notes are on the crystal's structure and ground state.", "A real form can lie above another if it is made at high pressure or temperature. DFT can also misrank two forms, as r²SCAN puts rutile above anatase, and hcp Co above bcc.", "The gap of a halide in r²SCAN+rVV10 is typically 25 to 35% too narrow, by our tests."], "caution": "Some of these results are doubtful; see the notes after them.", "structure": {"cell": {"a": 5.155, "b": 9.693, "c": 5.204}, "sites": [["Be", "4a", 0, 0, 0.25], ["Cl", "8j", 0.2129, 0.1135, 0]], "relaxed_in": "r²SCAN+rVV10", "starting_structure": "a measured one from the Crystallography Open Database"}, "values": {"host_band_gap_eV": 10.14, "stable_charges": [1, 0, -1], "transition_levels": [{"charges": "+1/0", "above_valence_band_eV": 2.81, "below_conduction_band_eV": 7.33}, {"charges": "0/-1", "above_valence_band_eV": 5.07, "below_conduction_band_eV": 5.08}]}, "ground_state": {"method": "r²SCAN+rVV10", "program": "our DFT code", "energy_above_hull_meV_per_atom": 16, "magnetic_order": "none"}, "notes_on_the_results": {"notes": ["VASP then ran DD-RSH-CAM on three of the defect's structures and on the perfect cell, with the atoms held. Those are the states that were stable in r²SCAN or might become so, and the hybrid hasn't tested any other charge. The valence-band top is the perfect cell's highest level, moved by r²SCAN's step from its k-point to the true top, and the gap of 10.1 eV is DD-RSH-CAM's by our DFT code. DD-RSH-CAM's share of exact exchange falls from 100% at short range to 38% at long range, which is the inverse of the crystal's electronic permittivity, and is half way between at 0.4 Å.", "As the Fermi level rises through the gap, the defect's charge goes from +1 to 0, then −1. (+1/0) lies 2.81 eV above the valence-band top and 7.33 eV below the conduction-band bottom. (0/−1) lies 5.07 eV above the valence-band top and 5.08 eV below the conduction-band bottom.", "Counting from the valence-band top, the study from r²SCAN+rVV10's energies, in HSE06's gap of 7.9 eV, has (+1/0) at 1.37 eV; (0/−1) at 3.56 eV. That puts (+1/0) 6.48 eV and (0/−1) 4.29 eV below HSE06's conduction-band bottom.", "At a charge of −1, it has 2 Be at 1.96 Å, where Cl had 2 Be at 2.03 Å. At a charge of 0, with one unpaired electron and 86% of the atoms' spin on one S, it has 2 Be at 2.08 Å, where Cl had 2 Be at 2.03 Å. At a charge of +1, it has 1 Cl at 2.10 Å and 2 Be at 2.19 Å, where Cl had 2 Be at 2.03 Å, and lies 0.6 Å off the site, and one Cl atom has moved 1.0 Å towards the defect's site.", "At a charge of +1, DD-RSH-CAM leaves a force of 1.0 eV/Å, net of any in the perfect cell, on an atom, so that state might gain up to some tenths of an eV by relaxing.", "The remaining notes are on the crystal's structure and ground state.", "The crystal lies 16 meV per atom above another structure of this formula, a measured one (COD 1526854) in space group I4_1/acd."]}, "run_times": {"this_property": ["Our DFT code, r²SCAN DFPT permittivity and Born charges with their ground state (6 atoms, 75 k-points, further k-points of its own for the field's response): 12 s on 4 vCPUs (AMD EPYC).", "Our DFT code, RPA@r²SCAN dielectric matrix at one q-point with its ground state (6 atoms, 9 k-points, 1,167 empty bands, 150 eV screening cutoff): 18 s on 16 vCPUs (Intel Xeon).", "Our DFT code, DD-RSH-CAM single point (6 atoms, 48 k-points): 22 s on 16 vCPUs (Intel Xeon).", "Our DFT code, DD-RSH-CAM's screened stand-in single point with band energies (6 atoms, 48 k-points, bands at 2 k-points): 16 s on 16 vCPUs (Intel Xeon).", "Our DFT code, r²SCAN single point, 2 runs (6 atoms): 5 s (75 k-points) and 6 s (300 k-points) on 4 vCPUs (AMD EPYC).", "Our DFT code, r²SCAN single point with band energies, 2 runs (6 atoms, 75 k-points): 5 s (bands at 11 k-points) and 6 s (bands at 96 k-points) on 4 vCPUs (AMD EPYC).", "Our DFT code, HSE06 single point with band energies (6 atoms, 48 k-points, bands at 2 k-points): 14 s on 16 vCPUs (Intel Xeon).", "Our DFT code, r²SCAN single point with band energies (6 atoms, 128 k-points, bands at 4 k-points): 6 s on 4 vCPUs (Intel Xeon).", "Our DFT code, r²SCAN DFPT Γ-point phonons, permittivity and Born charges with their ground state (6 atoms, 75 k-points, further k-points of its own for the field's response): 11 s on 4 vCPUs (AMD EPYC).", "pydefect, finite-size charge corrections, 11 runs: 2 to 3 s each on 4 vCPUs, summing to 23 s.", "Its runs, timed or not, include those on the perfect crystal, and the semilocal search for the defect's structures."]}}